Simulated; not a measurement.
{"formula": "Ca2ScGaS5", "space_group": "Cmc2_1", "property": "band gap under pressure", "method": {"name": "r²SCAN, from cells of slightly less and more volume with the shape and atoms relaxed, at 0 K", "program": "dft", "known_error": "In our tests of r²SCAN on nine mostly stiff crystals without moments, the gap's dE/d ln V was on average 1.0 eV from the measured one and its dE/dP 7 meV per GPa, though a soft crystal's error per GPa can be many times that."}, "notes": ["The remaining notes are on the crystal's structure and ground state.", "The gap in r²SCAN is typically 20 to 30% too narrow, by our tests."], "structure": {"cell": {"a": 3.762, "b": 16.899, "c": 11.946}, "sites": [["Ca", "4a", 0, 0.1141, 0], ["Ca", "4a", 0, 0.1299, 0.3563], ["Sc", "4a", 0, 0.2108, 0.6486], ["Ga", "4a", 0, 0.4425, 0.2409], ["S", "4a", 0, 0.0482, 0.6309], ["S", "4a", 0, 0.289, 0.0045], ["S", "4a", 0, 0.3119, 0.3007], ["S", "4a", 0, 0.3567, 0.6725], ["S", "4a", 0, 0.497, 0.9045]], "relaxed_in": "r²SCAN", "starting_structure": "a calculated one from the Alexandria database"}, "values": {"gap_slope_with_pressure_meV_per_GPa": -34.6, "gap_slope_with_log_volume_eV": 1.86, "least_direct_gap_slope_with_log_volume_eV": 1.67, "hydrostatic_bulk_modulus_GPa": 53.8}, "ground_state": {"method": "r²SCAN", "program": "dft", "energy_above_hull_meV_per_atom": 31, "band_gap_eV": 2.12, "magnetic_order": "none"}, "notes_on_the_results": {"notes": ["With 2% less and more volume (steps of 0.02 in ln V), and the shape and atoms relaxed, the pressure changes by +1.14 and −1.01 GPa, which is a bulk modulus of 53.8 GPa. Each 1% of volume changes a by 0.24%, b by 0.30% and c by 0.46%.", "The r²SCAN gap changes by −40 meV when squeezed and by +35 meV when stretched, so dE/d ln V is 1.86 eV and dE/dP is −34.6 meV per GPa.", "The least direct gap changes by −36 meV when squeezed and by +31 meV when stretched, so its dE/d ln V is 1.67 eV and its dE/dP is −31.1 meV per GPa."]}, "run_times": {"this_property": ["r²SCAN relaxation in a fixed cell, 8 runs (18 atoms, 120 k-points): from 21 s (3 steps) to 34 s (5 steps) on 16 vCPUs (AMD EPYC), summing to 3.6 min.", "r²SCAN single point with band energies, 3 runs (18 atoms, 24 k-points, bands at 54 k-points): 15 to 19 s each on 16 vCPUs (AMD EPYC), summing to 50 s.", "Together these used 72 vCPU-minutes."]}}